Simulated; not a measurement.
{"material": "amorphous SiO₂/largely crystalline HfO₂ with an oxide layer of 75% Be and 25% In", "family": "dipole layers between amorphous silica and largely crystalline hafnia", "design": {"dopant": "In", "codopant": "Be", "share": 75}, "added_cations_1e14_per_cm2": {"Be": 5.44, "In": 1.81}, "method": "Learned potentials made this structure. NEP89 quenched the two films, and PET-MAD relaxed them, and then, with every mass set to 25 u, melted the middle of the stack at 5000 K, held it at 3200 K for 4.5 ps, cooled it to 1400 K in 9 ps and then to 100 K, and relaxed it. r²SCAN at 500 eV (PAW, Γ point, dipole correction) then relaxed it for up to 12 steps, towards 0.12 eV/Å. Atoms tagged 0 stayed where the potentials put them, and those tagged 2 moved as one body. The undoped stacks' and crystalline oxides' values were calculated beforehand in the DFT code, with the same PAW files. A threshold shift is the vacuum step of a blank, which is the same stack with a layer of HfO₂, less this stack's.", "check_against_measurements": "This method missed its check: for six elements, differences between mean shifts were 0.32 V off, where 0.25 was allowed and predicting no change gives 0.44. That supports a large change's direction, and not its size. The other quantities are unchecked. No measured shift was compared for Be. No measured shift was compared for In.", "limits": "There is no silicon channel, gate metal or fixed charge, and the layer was put at the interface by hand. The potentials have no explicit long-range electrostatics. PET-MAD's energies favour large dipoles more than r²SCAN's do, so it probably exaggerates differences between layers. The slab's free faces can set its gap. The melt's height is fixed by an assumed volume for each oxide, which the added thickness mostly repeats.", "note": "This is one small glass. Its step scatters from glass to glass by 0.6 to 1.2 V, depending on the layer, so only the mean of many is a prediction. A state's shares are as the DFT code divides it among the atoms, and another division would give other shares.", "zero_of_the_shifts": "The blank only adds HfO₂ to HfO₂, which should shift nothing, yet its vacuum step lies 0.26 ± 0.05 V from that of the stack with no layer, for an unknown cause. So the zero of these shifts is unsure by about that much, and those from the blank were mostly more negative than the measured ones.", "threshold_shift_of_all_cells_V": {"mean": 0.143, "standard_error": 0.076, "cells": 128, "mean_from_the_stack_with_no_layer": 0.407}, "r2SCAN": {"vacuum_step_hafnia_less_silica_eV": -1.778, "slab_gap_eV": 3.934, "highest_filled_state_shares": {"Si": 0.01, "O": 0.95, "Hf": 0.04, "In": 0.0, "Be": 0.0}, "lowest_empty_state_shares": {"Si": 0.04, "O": 0.54, "Hf": 0.11, "In": 0.3, "Be": 0.02}, "threshold_shift_V": 0.234, "largest_force_left_eV_per_angstrom": 0.092, "dopants": {"Be": {"effective_coordination_number": 3.24, "oxygen_bond_angstrom": 1.593, "share_of_its_oxygens_on_Si": 0.4, "share_of_its_oxygens_on_Hf": 0.53}, "In": {"effective_coordination_number": 3.81, "oxygen_bond_angstrom": 2.057, "share_of_its_oxygens_on_Si": 0.62, "share_of_its_oxygens_on_Hf": 0.38}}, "Si_O_Si_bridges": 42, "oxygens_on_one_Si": 12, "O_O_bonds": 0}, "structure_from_the_learned_potentials": {"cell_angstrom": [10.5, 10.5, 28.0], "elements": "Si O Si Si Si O O O O Si O O Si O O O O O Si O O Si O O Si Si O Si O Si O O O O Si O O Si O Si O O O Si Si O Si Si Si O Si O O O Si O O O O O O O O Si O O O O O Si O O Hf O Hf O O O O O O Hf O O O Hf Hf O Hf O O Hf Hf Hf O O Hf O Hf O O Hf Hf Hf O Hf O O O Hf O O Hf Hf Hf O O O O O O Hf O O Hf O O O O O O O O O O Hf O O Hf Hf O O O O O O In O Be O Be Be O In Be Be O O O O Be", "tags": "00001001110001000001110011011001110110111000011011000011100110111100100022121212221221212222211121112112212222112212212112211122222111111211111111111111111111111", "positions_angstrom": [[8.664, 9.329, 6.24], [10.185, 8.838, 6.18], [7.684, 6.596, 6.094], [7.259, 2.282, 8.519], [9.347, 2.128, 15.333], [2.057, 10.131, 6.162], [5.978, 1.662, 7.726], [2.794, 5.926, 11.525], [5.246, 7.332, 11.443], [2.785, 2.354, 9.076], [9.453, 3.037, 5.247], [3.985, 9.291, 7.637], [4.941, 5.082, 6.267], [10.188, 10.38, 9.592], [10.035, 4.465, 7.496], [1.264, 8.725, 8.225], [8.048, 9.364, 7.76], [1.68, 3.224, 8.293], [7.469, 8.053, 8.56], [5.796, 9.26, 15.197], [3.597, 7.298, 9.466], [5.484, 8.627, 13.771], [6.226, 5.941, 5.75], [8.746, 0.332, 5.63], [5.248, 4.278, 9.122], [4.117, 6.419, 10.73], [8.416, 2.32, 7.404], [9.276, 0.874, 10.516], [4.191, 3.096, 9.178], [5.539, 1.998, 6.18], [4.389, 0.881, 5.91], [0.324, 6.07, 12.344], [10.46, 8.025, 10.657], [7.954, 1.439, 9.723], [3.386, 0.126, 6.951], [2.37, 1.942, 10.557], [0.722, 5.015, 9.97], [2.026, 5.938, 6.114], [9.865, 3.397, 14.528], [6.141, 8.66, 11.066], [6.765, 3.714, 9.086], [6.88, 1.986, 5.257], [7.811, 8.13, 5.492], [4.512, 8.522, 8.938], [0.859, 4.606, 8.41], [8.788, 0.199, 11.891], [1.25, 2.157, 11.703], [1.22, 8.806, 6.604], [1.34, 5.163, 11.475], [5.026, 5.117, 10.46], [9.922, 4.499, 5.867], [8.8, 5.603, 5.471], [1.813, 5.718, 7.715], [5.887, 7.891, 8.419], [10.269, 7.588, 12.214], [1.41, 3.717, 12.186], [5.079, 9.503, 10.143], [4.932, 5.23, 7.87], [3.539, 5.602, 5.648], [2.109, 9.506, 10.55], [1.524, 1.065, 12.857], [0.9, 5.006, 5.35], [6.153, 7.058, 13.83], [0.774, 9.16, 9.738], [7.519, 8.287, 10.208], [8.847, 7.643, 13.032], [4.967, 3.49, 5.956], [1.839, 7.519, 5.861], [0.604, 8.633, 13.226], [8.409, 1.913, 5.833], [7.998, 6.759, 7.708], [3.024, 1.074, 8.194], [6.221, 5.265, 21.228], [7.333, 3.515, 20.937], [4.258, 0.113, 18.686], [10.054, 0.012, 20.74], [3.142, 7.314, 17.0], [7.664, 1.766, 22.751], [7.119, 5.085, 15.72], [4.855, 1.762, 22.703], [10.053, 3.508, 20.735], [3.557, 0.012, 22.326], [3.243, 8.828, 18.946], [2.085, 0.011, 20.934], [7.335, 0.017, 20.938], [9.622, 9.268, 14.623], [0.97, 1.762, 21.216], [6.011, 5.287, 19.13], [0.971, 8.762, 21.219], [2.413, 8.763, 22.749], [2.412, 1.765, 22.742], [8.809, 3.512, 22.324], [0.971, 5.261, 21.217], [10.332, 3.417, 18.548], [8.777, 1.967, 18.747], [8.178, 10.266, 17.595], [6.222, 8.766, 21.226], [5.742, 7.009, 17.002], [9.995, 6.815, 18.582], [0.764, 5.249, 19.131], [4.805, 0.015, 20.743], [4.472, 7.198, 18.61], [2.189, 5.365, 16.962], [8.808, 0.014, 22.326], [7.666, 5.263, 22.753], [1.825, 8.764, 17.351], [10.107, 1.763, 22.696], [4.856, 5.264, 22.702], [2.084, 7.012, 20.935], [6.219, 1.765, 21.226], [5.637, 0.179, 17.25], [3.544, 5.227, 18.454], [3.558, 7.011, 22.327], [3.555, 3.512, 22.326], [10.016, 0.266, 18.173], [10.052, 7.011, 20.736], [4.855, 8.762, 22.699], [2.411, 0.219, 17.465], [2.412, 5.262, 22.748], [7.914, 5.046, 13.115], [5.895, 1.807, 19.208], [8.811, 7.013, 22.327], [7.665, 8.769, 22.753], [0.856, 1.646, 19.062], [4.707, 3.578, 18.694], [0.68, 6.854, 16.981], [4.804, 7.013, 20.742], [10.107, 5.26, 22.692], [4.804, 3.512, 20.744], [2.084, 3.514, 20.931], [10.107, 8.758, 22.695], [9.033, 4.896, 18.036], [8.177, 7.371, 18.003], [5.837, 8.747, 18.985], [3.454, 2.045, 18.634], [6.785, 8.847, 16.889], [0.211, 9.59, 16.288], [7.333, 7.016, 20.943], [7.117, 1.567, 17.641], [7.227, 5.633, 17.556], [6.356, 9.314, 12.532], [8.241, 8.394, 15.561], [5.965, 3.366, 17.145], [1.535, 3.437, 17.373], [7.79, 2.382, 15.855], [3.887, 8.744, 13.485], [2.384, 9.725, 12.539], [3.317, 5.087, 15.446], [7.7, 6.551, 13.368], [9.146, 0.751, 14.39], [2.072, 1.848, 17.918], [8.939, 3.864, 13.389], [7.99, 2.661, 12.898], [5.171, 5.532, 14.841], [8.476, 1.219, 12.957], [6.664, 3.54, 15.584], [10.282, 2.099, 10.975], [10.178, 1.741, 16.676], [5.817, 3.63, 14.206], [0.409, 8.8, 18.875], [6.94, 3.765, 13.182]]}, "structure_after_r2SCAN": {"cell_angstrom": [10.5, 10.5, 28.0], "elements": "Si O Si Si Si O O O O Si O O Si O O O O O Si O O Si O O Si Si O Si O Si O O O O Si O O Si O Si O O O Si Si O Si Si Si O Si O O O Si O O O O O O O O Si O O O O O Si O O Hf O Hf O O O O O O Hf O O O Hf Hf O Hf O O Hf Hf Hf O O Hf O Hf O O Hf Hf Hf O Hf O O O Hf O O Hf Hf Hf O O O O O O Hf O O Hf O O O O O O O O O O Hf O O Hf Hf O O O O O O In O Be O Be Be O In Be Be O O O O Be", "tags": "00001001110001000001110011011001110110111000011011000011100110111100100022121212221221212222211121112112212222112212212112211122222111111211111111111111111111111", "positions_angstrom": [[8.664, 9.329, 6.24], [10.185, 8.838, 6.18], [7.684, 6.596, 6.094], [7.259, 2.282, 8.519], [9.338, 2.815, 15.152], [2.057, 10.131, 6.162], [5.978, 1.662, 7.726], [2.818, 5.993, 11.55], [5.269, 7.407, 11.448], [2.794, 2.36, 9.075], [9.453, 3.037, 5.247], [3.985, 9.291, 7.637], [4.941, 5.082, 6.267], [10.184, 10.421, 9.644], [10.035, 4.465, 7.496], [1.264, 8.725, 8.225], [8.048, 9.364, 7.76], [1.68, 3.224, 8.293], [7.469, 8.053, 8.56], [5.767, 9.962, 14.985], [3.603, 7.302, 9.471], [5.522, 9.107, 13.673], [6.226, 5.941, 5.75], [8.746, 0.332, 5.63], [5.253, 4.297, 9.134], [4.146, 6.465, 10.747], [8.416, 2.32, 7.404], [9.29, 0.957, 10.526], [4.192, 3.116, 9.204], [5.539, 1.998, 6.18], [4.389, 0.881, 5.91], [0.33, 6.193, 12.344], [10.49, 8.073, 10.628], [7.934, 1.428, 9.735], [3.386, 0.126, 6.951], [2.37, 1.974, 10.57], [0.741, 5.073, 9.963], [2.026, 5.938, 6.114], [9.8, 4.058, 14.282], [6.136, 8.754, 11.015], [6.764, 3.714, 9.088], [6.88, 1.986, 5.257], [7.811, 8.13, 5.492], [4.512, 8.522, 8.938], [0.859, 4.606, 8.41], [8.858, 0.457, 12.021], [1.207, 2.278, 11.656], [1.22, 8.806, 6.604], [1.342, 5.27, 11.472], [5.05, 5.158, 10.47], [9.922, 4.499, 5.867], [8.8, 5.603, 5.471], [1.813, 5.718, 7.715], [5.887, 7.891, 8.419], [10.308, 7.733, 12.213], [1.415, 3.813, 12.16], [5.05, 9.548, 10.091], [4.932, 5.23, 7.87], [3.539, 5.602, 5.648], [2.14, 9.577, 10.485], [1.358, 1.165, 12.815], [0.9, 5.006, 5.35], [6.225, 7.59, 13.815], [0.788, 9.203, 9.721], [7.522, 8.348, 10.193], [8.888, 7.938, 12.975], [4.967, 3.49, 5.956], [1.839, 7.519, 5.861], [0.669, 8.826, 13.136], [8.409, 1.913, 5.833], [7.998, 6.759, 7.708], [3.024, 1.074, 8.194], [6.156, 6.061, 21.003], [7.267, 4.311, 20.713], [4.205, 0.88, 18.45], [9.989, 0.808, 20.515], [3.109, 8.064, 16.763], [7.598, 2.562, 22.527], [7.13, 5.766, 15.455], [4.789, 2.558, 22.479], [9.988, 4.304, 20.511], [3.491, 0.808, 22.102], [3.21, 9.595, 18.695], [2.019, 0.807, 20.71], [7.269, 0.813, 20.713], [9.67, 9.931, 14.259], [0.904, 2.558, 20.992], [5.971, 6.067, 18.906], [0.906, 9.558, 20.995], [2.347, 9.559, 22.525], [2.346, 2.561, 22.518], [8.743, 4.308, 22.1], [0.906, 6.057, 20.993], [10.275, 4.203, 18.327], [8.749, 2.738, 18.544], [8.174, 11.018, 17.433], [6.156, 9.562, 21.001], [5.728, 7.776, 16.792], [9.94, 7.591, 18.342], [0.711, 6.039, 18.911], [4.74, 0.811, 20.519], [4.446, 7.968, 18.377], [2.142, 6.135, 16.754], [8.743, 0.81, 22.102], [7.6, 6.059, 22.529], [1.778, 9.527, 17.08], [10.041, 2.559, 22.471], [4.79, 6.06, 22.478], [2.018, 7.808, 20.711], [6.153, 2.561, 21.002], [5.614, 0.929, 17.038], [3.502, 5.996, 18.241], [3.492, 7.807, 22.103], [3.489, 4.308, 22.102], [10.009, 1.033, 17.979], [9.986, 7.807, 20.511], [4.79, 9.558, 22.475], [2.324, 1.001, 17.274], [2.346, 6.058, 22.524], [7.801, 5.501, 12.84], [5.849, 2.593, 18.99], [8.746, 7.808, 22.103], [7.6, 9.564, 22.528], [0.822, 2.449, 18.862], [4.668, 4.354, 18.472], [0.634, 7.607, 16.763], [4.738, 7.809, 20.518], [10.041, 6.056, 22.468], [4.738, 4.308, 20.52], [2.018, 4.31, 20.706], [10.042, 9.554, 22.471], [8.98, 5.675, 17.813], [8.137, 8.118, 17.714], [5.802, 9.524, 18.784], [3.419, 2.825, 18.397], [6.803, 9.602, 16.665], [0.248, 10.291, 15.946], [7.268, 7.812, 20.718], [7.095, 2.308, 17.462], [7.164, 6.36, 17.288], [6.351, 9.632, 12.346], [8.249, 9.267, 15.288], [5.969, 4.156, 16.946], [1.492, 4.216, 17.174], [7.786, 3.081, 15.682], [3.929, 9.019, 13.384], [2.403, 9.925, 12.447], [3.251, 5.739, 15.245], [7.692, 6.961, 13.322], [9.159, 1.434, 14.265], [2.023, 2.64, 17.71], [8.86, 4.381, 13.113], [7.945, 3.122, 12.642], [5.087, 6.056, 14.564], [8.476, 1.72, 12.855], [6.686, 4.224, 15.385], [10.27, 2.239, 10.863], [10.184, 2.485, 16.496], [5.796, 4.167, 14.037], [0.361, 9.579, 18.63], [6.872, 4.218, 12.94]]}, "run_times": ["melt and quench of 2 cells with the learned potential PET-MAD, 64 runs (161 atoms): 4,097 to 6,039 s each on 4 vCPUs (AMD EPYC).", "r²SCAN relaxation, 128 runs (161 atoms): 120 to 942 s each on 16 vCPUs (AMD EPYC, Intel Xeon).", "HSE06 single point, 4 runs (161 atoms): 430 to 622 s each on 16 vCPUs (AMD EPYC)."]}